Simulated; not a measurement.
{"formula": "CaZrCu4Al2", "space_group": "P-6m2", "property": "Bader charges", "method": {"name": "r²SCAN, with Bader's analysis of the density", "program": "our DFT code", "known_error": "In our tests on over 100 crystals, our DFT code's and VASP's mean charges of an element differed by 0.01 e in the median, and by about 0.3 e at most, in perchlorates, where our DFT code's match a calculation with all the electrons."}, "notes": ["Sites are numbered by element in the order of the structure's list, and are given only where an element's atoms differ by 0.05 e or more.", "A Bader charge is not an oxidation state: in a salt it's usually smaller, and in an alloy it also counts how the atoms share the space.", "Our own script averages the atoms' charges, and gives any maximum of the density on a bond between two like atoms of a non-metal or metalloid to those atoms.", "Electrons between the atoms, as in an electride, count as an atom's unless the density has a maximum there."], "values": {"mean_charges_e": {"Ca": 1.36, "Zr": 1.51, "Cu": -1.25, "Al": 1.07}, "charges_of_unlike_sites_e": {"Cu1": -1.36, "Cu2": -1.14}, "mean_basin_volumes_Å3": {"Ca": 13.8, "Zr": 14.2, "Cu": 20.2, "Al": 12.1}}, "structure": {"cell": {"a": 4.244, "c": 8.537}, "sites": [["Ca", "1a", 0, 0, 0], ["Zr", "1d", "1/3", "2/3", 0.5], ["Cu", "2g", 0, 0, 0.3435], ["Cu", "2h", "1/3", "2/3", 0.1924], ["Al", "2i", "2/3", "1/3", 0.2876]], "relaxed_in": "r²SCAN", "starting_structure": "a calculated one from the Open Quantum Materials Database"}, "ground_state": {"method": "r²SCAN", "program": "our DFT code", "energy_above_hull_meV_per_atom": 53, "magnetic_order": "none"}, "run_times": {"this_property": ["Our DFT code, r²SCAN single point with Bader charges (8 atoms, 864 k-points, spin-polarised): 5.8 min on 4 vCPUs (AMD EPYC)."]}}